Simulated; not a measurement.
{"material": "amorphous SiO₂/largely crystalline HfO₂ with an oxide layer of 75% Dy and 25% Y", "family": "dipole layers between amorphous silica and largely crystalline hafnia", "design": {"dopant": "Y", "codopant": "Dy", "share": 75}, "added_cations_1e14_per_cm2": {"Dy": 5.44, "Y": 1.81}, "method": "Learned potentials made this structure. NEP89 quenched the two films, and PET-MAD relaxed them, and then, with every mass set to 25 u, melted the middle of the stack at 5000 K, held it at 3200 K for 4.5 ps, cooled it to 1400 K in 9 ps and then to 100 K, and relaxed it. r²SCAN in our DFT code at 500 eV (PAW, Γ point, dipole correction) then relaxed it for up to 12 steps, towards 0.12 eV/Å. Atoms tagged 0 stayed where the potentials put them, and those tagged 2 moved as one body. The undoped stacks' and crystalline oxides' values were calculated beforehand in our DFT code, with the same PAW files. A threshold shift is the vacuum step of a blank, which is the same stack with a layer of HfO₂, less this stack's. The learned potential is poor for open 4f shells, so it melted Y in place of Dy, and only the DFT relaxation tells the two apart. There Dy is trivalent, with its 4f electrons held in the core, so their levels are left out of the gap.", "check_against_measurements": "This method missed its check: for six elements, differences between mean shifts were 0.32 V off, where 0.25 was allowed and predicting no change gives 0.44. That supports a large change's direction, and not its size. The other quantities are unchecked. Measured with Dy alone, in other stacks: about −0.25 V from a 1 nm cap, of which an unknown share reached the interface (Van Elshocht et al., Journal of Vacuum Science and Technology B 27, 209, 2009). Measured with Y alone, in other stacks: −0.14 V for 0.1 nm of its oxide, and −0.22 V for 0.7 nm (Zheng et al., IEEE Transactions on Electron Devices, 2022).", "limits": "There is no silicon channel, gate metal or fixed charge, and the layer was put at the interface by hand. The potentials have no explicit long-range electrostatics. PET-MAD's energies favour large dipoles more than r²SCAN's do, so it probably exaggerates differences between layers. The slab's free faces can set its gap. The melt's height is fixed by an assumed volume for each oxide, which the added thickness mostly repeats.", "note": "This is one small glass. Its step scatters from glass to glass by 0.6 to 1.2 V, depending on the layer, so only the mean of many is a prediction. A state's shares are as our DFT code divides it among the atoms, and another division would give other shares.", "caution": "Some of these results are doubtful; see the notes after them.", "zero_of_the_shifts": "The blank only adds HfO₂ to HfO₂, which should shift nothing, yet its vacuum step lies 0.26 ± 0.05 V from that of the stack with no layer, for an unknown cause. So the zero of these shifts is unsure by about that much, and those from the blank were mostly more negative than the measured ones.", "threshold_shift_of_all_cells_V": {"mean": -0.321, "standard_error": 0.068, "cells": 128, "mean_from_the_stack_with_no_layer": -0.056}, "r2SCAN": {"vacuum_step_hafnia_less_silica_eV": -2.212, "slab_gap_eV": 3.998, "highest_filled_state_shares": {"O": 0.94, "Si": 0.01, "Hf": 0.01, "Dy": 0.03, "Y": 0.01}, "lowest_empty_state_shares": {"O": 0.39, "Si": 0.0, "Hf": 0.61, "Dy": 0.0, "Y": 0.0}, "threshold_shift_V": 1.109, "largest_force_left_eV_per_angstrom": 0.099, "dopants": {"Dy": {"effective_coordination_number": 5.22, "oxygen_bond_angstrom": 2.25, "share_of_its_oxygens_on_Si": 0.48, "share_of_its_oxygens_on_Hf": 0.56}, "Y": {"effective_coordination_number": 5.31, "oxygen_bond_angstrom": 2.271, "share_of_its_oxygens_on_Si": 0.73, "share_of_its_oxygens_on_Hf": 0.18}}, "Si_O_Si_bridges": 41, "oxygens_on_one_Si": 14, "O_O_bonds": 0}, "structure_from_the_learned_potentials": {"cell_angstrom": [10.5, 10.5, 29.0], "elements": "O Si O Si O O Si Si O Si O Si O O O O Si O O O O Si Si O O O Si O O O O O Si O O O O Si O O O O Si O O Si Si Si O O O Si O O Si O O O O O O Si Si O O O O O Si Si Si Si O O O O O Hf O Hf O Hf O O O O Hf O O O Hf O O O Hf Hf O O O O O Hf O O O Hf O O O O O Hf Hf Hf Hf Hf Hf O O Hf O O O O Hf Hf O Hf O O Hf O Hf O O O O Hf Hf Hf O O O O Dy O O O O O Dy Y O O O Dy Y O Dy O Dy O O Dy", "tags": "11000111100000111010100001100110101010001001010000001100100111111111110012121112111122121221121111122122122212211212212221221212222211112212121111111111111111111111", "positions_angstrom": [[8.514, 5.259, 14.871], [7.454, 3.716, 10.708], [5.775, 4.204, 5.507], [0.482, 7.724, 6.151], [7.397, 4.171, 7.517], [2.809, 3.691, 9.94], [5.585, 10.37, 10.782], [4.375, 6.983, 16.397], [6.769, 3.673, 12.161], [7.151, 4.893, 6.07], [1.87, 5.605, 8.386], [2.647, 4.184, 8.396], [4.549, 8.046, 6.408], [10.038, 4.964, 7.382], [6.947, 2.643, 9.606], [3.116, 3.274, 12.658], [6.472, 6.453, 9.758], [0.224, 9.252, 5.606], [7.542, 7.68, 9.696], [6.677, 8.81, 7.521], [5.729, 1.102, 11.748], [1.114, 0.074, 6.059], [10.056, 5.0, 5.751], [2.691, 8.866, 8.312], [0.391, 0.531, 7.427], [1.3, 4.808, 11.87], [2.119, 3.46, 11.392], [0.072, 7.45, 7.726], [1.223, 1.496, 5.278], [10.249, 5.861, 9.919], [9.558, 9.101, 11.401], [8.544, 4.627, 5.246], [2.996, 9.236, 9.843], [0.797, 4.043, 5.27], [0.832, 9.484, 13.2], [3.434, 2.932, 5.562], [6.802, 10.243, 9.706], [5.918, 7.465, 7.04], [4.088, 4.281, 7.661], [10.306, 6.548, 5.268], [3.029, 7.595, 15.837], [8.363, 1.619, 7.612], [0.286, 5.98, 8.407], [9.059, 3.38, 11.043], [2.669, 10.062, 6.112], [9.596, 6.272, 14.133], [9.507, 0.617, 8.234], [7.537, 9.067, 8.867], [5.611, 6.534, 8.332], [2.092, 7.518, 6.099], [8.942, 9.605, 8.339], [4.738, 3.371, 6.464], [9.272, 1.297, 12.434], [9.788, 1.174, 9.719], [7.131, 2.637, 8.002], [1.788, 3.089, 7.524], [9.487, 5.809, 12.517], [5.706, 2.26, 7.235], [6.842, 6.506, 6.102], [7.37, 5.142, 9.98], [4.141, 10.377, 9.981], [9.923, 1.947, 11.104], [4.671, 7.709, 11.709], [3.539, 7.905, 10.554], [0.996, 2.304, 11.27], [5.474, 8.192, 16.7], [5.544, 6.475, 11.092], [1.625, 9.678, 10.6], [0.62, 8.93, 11.64], [0.235, 5.967, 11.46], [1.808, 2.898, 5.886], [3.081, 8.616, 6.746], [7.478, 10.449, 18.162], [2.018, 9.058, 23.75], [9.09, 2.694, 19.576], [5.518, 9.055, 23.746], [3.62, 0.561, 18.032], [0.194, 6.493, 19.513], [7.304, 5.38, 17.793], [3.769, 2.658, 23.312], [0.148, 2.979, 14.217], [3.543, 1.804, 19.67], [9.053, 7.914, 20.017], [5.634, 0.444, 16.508], [3.771, 4.128, 21.921], [7.271, 4.126, 21.93], [7.479, 1.331, 16.262], [2.027, 6.614, 23.694], [3.526, 8.588, 18.706], [0.268, 4.13, 21.933], [7.268, 2.653, 23.316], [0.141, 0.359, 18.026], [5.862, 8.124, 19.475], [9.018, 6.614, 23.701], [3.993, 6.807, 19.626], [0.285, 1.558, 19.695], [5.516, 0.49, 19.948], [5.669, 9.011, 11.695], [2.096, 5.988, 20.017], [2.022, 3.806, 23.742], [7.272, 1.401, 21.73], [5.353, 9.67, 18.165], [3.777, 6.656, 21.735], [0.261, 1.404, 21.735], [1.789, 2.747, 19.533], [5.521, 5.245, 22.218], [0.266, 9.376, 21.936], [7.271, 6.654, 21.739], [4.522, 3.217, 18.95], [3.767, 9.376, 21.929], [9.016, 3.805, 23.75], [8.875, 4.082, 18.094], [3.712, 1.326, 15.991], [3.77, 7.907, 23.322], [1.955, 9.676, 18.061], [0.268, 7.909, 23.329], [9.018, 5.246, 22.226], [1.897, 0.125, 20.024], [5.52, 1.362, 23.682], [7.269, 7.906, 23.326], [3.767, 1.401, 21.73], [9.022, 0.18, 20.125], [7.271, 9.373, 21.931], [5.52, 6.612, 23.695], [9.198, 9.242, 18.562], [0.267, 2.658, 23.32], [4.709, 2.992, 15.548], [5.52, 10.49, 22.213], [0.271, 6.656, 21.744], [9.016, 9.057, 23.754], [2.017, 10.493, 22.218], [5.516, 3.804, 23.742], [7.346, 6.744, 19.522], [2.006, 10.277, 16.128], [3.867, 0.546, 14.21], [8.935, 5.362, 20.052], [2.017, 1.366, 23.686], [9.017, 10.493, 22.219], [7.37, 1.416, 19.585], [2.022, 5.246, 22.22], [5.342, 5.919, 15.616], [9.015, 1.363, 23.693], [6.991, 2.612, 17.979], [5.594, 5.62, 20.095], [7.329, 6.892, 15.926], [10.433, 5.257, 17.981], [9.179, 2.647, 16.7], [0.607, 6.023, 14.575], [8.099, 7.836, 17.711], [4.078, 6.052, 17.755], [1.809, 4.202, 14.461], [8.625, 3.401, 13.513], [8.903, 0.151, 15.474], [4.012, 7.616, 13.145], [0.56, 8.222, 18.399], [5.181, 2.403, 13.266], [9.017, 9.785, 13.34], [2.118, 2.608, 16.034], [0.301, 1.44, 15.806], [7.129, 2.196, 14.543], [5.371, 4.193, 17.278], [1.02, 7.348, 11.678], [8.857, 7.721, 14.379], [2.79, 9.041, 14.234]]}, "structure_after_r2SCAN": {"cell_angstrom": [10.5, 10.5, 29.0], "elements": "O Si O Si O O Si Si O Si O Si O O O O Si O O O O Si Si O O O Si O O O O O Si O O O O Si O O O O Si O O Si Si Si O O O Si O O Si O O O O O O Si Si O O O O O Si Si Si Si O O O O O Hf O Hf O Hf O O O O Hf O O O Hf O O O Hf Hf O O O O O Hf O O O Hf O O O O O Hf Hf Hf Hf Hf Hf O O Hf O O O O Hf Hf O Hf O O Hf O Hf O O O O Hf Hf Hf O O O O Dy O O O O O Dy Y O O O Dy Y O Dy O Dy O O Dy", "tags": "11000111100000111010100001100110101010001001010000001100100111111111110012121112111122121221121111122122122212211212212221221212222211112212121111111111111111111111", "positions_angstrom": [[8.583, 5.331, 14.884], [7.469, 3.749, 10.656], [5.775, 4.204, 5.507], [0.482, 7.724, 6.151], [7.397, 4.171, 7.517], [2.833, 3.692, 9.93], [5.612, 10.362, 10.794], [4.333, 7.12, 16.174], [6.767, 3.747, 12.096], [7.151, 4.893, 6.07], [1.87, 5.605, 8.386], [2.647, 4.184, 8.396], [4.549, 8.046, 6.408], [10.038, 4.964, 7.382], [6.939, 2.647, 9.602], [3.1, 3.343, 12.614], [6.474, 6.458, 9.745], [0.224, 9.252, 5.606], [7.533, 7.689, 9.702], [6.677, 8.81, 7.521], [5.841, 1.059, 11.787], [1.114, 0.074, 6.059], [10.056, 5.0, 5.751], [2.691, 8.866, 8.312], [0.391, 0.531, 7.427], [1.322, 4.883, 11.81], [2.099, 3.511, 11.36], [0.072, 7.45, 7.726], [1.223, 1.496, 5.278], [10.229, 5.89, 9.909], [9.51, 9.156, 11.26], [8.544, 4.627, 5.246], [3.004, 9.251, 9.836], [0.797, 4.043, 5.27], [0.704, 9.592, 13.13], [3.434, 2.932, 5.562], [6.804, 10.247, 9.698], [5.918, 7.465, 7.04], [4.088, 4.281, 7.661], [10.306, 6.548, 5.268], [2.974, 7.81, 15.737], [8.363, 1.619, 7.612], [0.286, 5.98, 8.407], [9.068, 3.418, 11.002], [2.669, 10.062, 6.112], [9.64, 6.34, 14.096], [9.507, 0.617, 8.234], [7.537, 9.067, 8.867], [5.611, 6.534, 8.332], [2.092, 7.518, 6.099], [8.942, 9.605, 8.339], [4.738, 3.371, 6.464], [9.26, 1.35, 12.417], [9.79, 1.182, 9.719], [7.131, 2.637, 8.002], [1.788, 3.089, 7.524], [9.486, 5.813, 12.502], [5.706, 2.26, 7.235], [6.842, 6.506, 6.102], [7.398, 5.168, 9.929], [4.154, 10.388, 10.023], [9.922, 1.986, 11.084], [4.678, 7.7, 11.691], [3.558, 7.916, 10.532], [0.993, 2.344, 11.243], [5.45, 8.305, 16.494], [5.55, 6.465, 11.085], [1.64, 9.706, 10.595], [0.557, 9.002, 11.586], [0.226, 6.016, 11.438], [1.808, 2.898, 5.886], [3.081, 8.616, 6.746], [7.446, 10.575, 17.939], [1.996, 9.201, 23.478], [9.087, 2.817, 19.248], [5.497, 9.199, 23.473], [3.558, 0.645, 17.79], [0.174, 6.588, 19.229], [7.263, 5.497, 17.526], [3.748, 2.802, 23.04], [0.181, 3.119, 14.013], [3.508, 1.91, 19.404], [9.029, 8.038, 19.776], [5.571, 0.583, 16.307], [3.75, 4.271, 21.649], [7.249, 4.27, 21.658], [7.451, 1.411, 16.072], [2.006, 6.758, 23.422], [3.495, 8.707, 18.5], [0.246, 4.274, 21.661], [7.246, 2.797, 23.044], [0.114, 0.443, 17.744], [5.822, 8.228, 19.25], [8.996, 6.757, 23.429], [3.98, 6.927, 19.372], [0.268, 1.67, 19.403], [5.488, 0.622, 19.695], [5.703, 8.986, 11.689], [2.066, 6.102, 19.76], [2.0, 3.95, 23.469], [7.251, 1.545, 21.458], [5.304, 9.788, 17.949], [3.755, 6.8, 21.463], [0.239, 1.548, 21.463], [1.769, 2.861, 19.29], [5.5, 5.389, 21.946], [0.244, 9.52, 21.664], [7.25, 6.798, 21.467], [4.495, 3.308, 18.674], [3.745, 9.52, 21.657], [8.995, 3.949, 23.477], [8.854, 4.191, 17.745], [3.635, 1.423, 15.784], [3.748, 8.051, 23.05], [1.913, 9.745, 17.785], [0.246, 8.053, 23.057], [8.997, 5.39, 21.953], [1.853, 0.234, 19.759], [5.498, 1.506, 23.41], [7.247, 8.05, 23.054], [3.746, 1.545, 21.458], [9.006, 0.318, 19.864], [7.249, 9.517, 21.659], [5.498, 6.756, 23.423], [9.171, 9.352, 18.327], [0.245, 2.802, 23.048], [4.518, 3.156, 15.312], [5.498, 10.633, 21.94], [0.249, 6.8, 21.472], [8.995, 9.201, 23.482], [1.995, 10.637, 21.946], [5.494, 3.948, 23.47], [7.324, 6.853, 19.26], [1.96, 10.377, 15.871], [3.797, 0.637, 14.011], [8.908, 5.481, 19.77], [1.995, 1.51, 23.414], [8.995, 10.637, 21.947], [7.356, 1.563, 19.327], [2.0, 5.39, 21.947], [5.279, 6.055, 15.367], [8.993, 1.507, 23.42], [6.968, 2.751, 17.725], [5.58, 5.725, 19.83], [7.277, 7.0, 15.726], [10.422, 5.355, 17.702], [9.171, 2.699, 16.406], [0.658, 6.13, 14.509], [8.035, 7.965, 17.493], [4.05, 6.158, 17.512], [1.865, 4.281, 14.399], [8.619, 3.519, 13.461], [8.789, 0.187, 15.236], [3.988, 7.632, 13.112], [0.516, 8.308, 18.13], [5.157, 2.515, 13.13], [8.785, 9.812, 13.134], [2.0, 2.642, 15.918], [0.249, 1.442, 15.438], [7.027, 2.394, 14.454], [5.34, 4.307, 17.014], [0.962, 7.422, 11.678], [8.853, 7.776, 14.245], [2.714, 9.147, 14.04]]}, "notes_on_the_results": {"known_limit": "Where our DFT code holds a lanthanide's 4f shell in the core, it uses pslibrary's PAW files with an added f projector. That projector was set by agreement with VASP, so a repeat in VASP isn't wholly independent. "}, "run_times": ["melt and quench of 2 cells with the learned potential PET-MAD, 64 runs (164 atoms): 2,912 to 4,964 s each on 4 vCPUs (AMD EPYC, Intel Xeon).", "r²SCAN relaxation in our DFT code, 128 runs (164 atoms): 131 to 1,145 s each on 16 vCPUs (AMD EPYC, Intel Xeon).", "HSE06 single point in our DFT code, 4 runs (164 atoms): 548 to 1,209 s each on 16 vCPUs (AMD EPYC, Intel Xeon)."]}